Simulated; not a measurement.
{"formula": "Mn4Al13Si4", "space_group": "F-43m", "property": "magnetic moments under pressure", "method": {"name": "r²SCAN, from cells of slightly less and more volume with the shape and atoms relaxed, at 0 K", "program": "dft", "known_error": "In our tests of r²SCAN on three strongly magnetic metals, the net moment's fall with pressure was within 12% of the measured one in two of them, but three times too small in YFe₂, and in 29 crystals whose d ln m/d ln V was 1 or more, another meta-GGA found no magnetic order in half, and typically differed by a factor of two in the rest."}, "notes": ["The remaining notes are on the crystal's structure and ground state.", "r²SCAN can give a metal moments that are too large, or that the real one lacks, and can choose the wrong order."], "caution": "The crystal's structure or ground state is in some doubt; see the notes after the results.", "structure": {"cell": {"a": 10.761}, "sites": [["Mn", "16e", 0.343, 0.343, 0.343], ["Al", "4a", 0, 0, 0], ["Al", "24f", 0.3058, 0, 0], ["Al", "24g", 0.5605, 0.25, 0.25], ["Si", "16e", 0.1289, 0.1289, 0.1289]], "relaxed_in": "r²SCAN", "starting_structure": "a guess, made by putting other elements into another crystal's structure, and relaxing or resizing it with learned potentials"}, "values": {"log_moment_slope_with_log_volume": 6.02, "hydrostatic_bulk_modulus_GPa": 104}, "ground_state": {"method": "r²SCAN", "program": "dft", "energy_above_hull_meV_per_atom": 48, "magnetic_order": "ferrimagnetic", "kind_of_order_is_decided_in_this_method": false}, "notes_on_the_results": {"notes": ["With 2% less and more volume (steps of 0.02 in ln V), and the shape and atoms relaxed, in the same magnetic order, the pressure changes by +2.19 and −1.98 GPa, which is a bulk modulus of 104 GPa.", "The integral of the spin density's size, which is 0.34 μB per atom, changes by −12.49% when squeezed and by +11.60% when stretched, so d ln m/d ln V is 6.02. The net moment changes by −0.034 and +0.097 μB per formula unit.", "The remaining notes are on the crystal's structure and ground state.", "The magnetic order is undecided, since the lowest states are too close to rank with confidence.", "In its magnetic order, a distortion strains the crystal by up to 0.3% and shifts atoms by up to 0.03 Å, which is averaged out in the structure that is given."]}, "run_times": {"this_property": ["r²SCAN relaxation in a fixed cell, 5 runs (21 atoms, 7×7×7 k-mesh, spin-polarised): from 51 s (2 steps) to 2.0 min (5 steps) on 16 vCPUs (AMD EPYC), summing to 6.0 min."]}}